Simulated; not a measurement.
{"formula": "BaAuS6", "space_group": "P-1", "property": "effective masses", "method": {"name": "r²SCAN+rVV10 without spin–orbit coupling or phonons, as the bare bands' conductivity masses, averaged over each edge's carriers at 300 K", "program": "The DFT code and BoltzTraP2 26.3.1", "known_error": "Our tests don't cover masses that fail their checks, or that are from a gap under 0.1 eV."}, "notes": ["Carrier masses, by BoltzTraP2 on the DFT code's bands in r²SCAN+rVV10 without spin–orbit coupling, whose gap is 0.07 eV. They are averaged over the carriers in all of a band edge's valleys at 300 K, with one relaxation time. The figures in these notes are only a guide, and aren't given as values.", "The remaining notes are on the crystal's structure and ground state.", "r²SCAN+rVV10 can choose the wrong magnetic order, or give one to a crystal that really has none."], "caution": "Some of these results are doubtful; see the notes after them.", "values": {"electron_mass_mₑ": null, "hole_mass_mₑ": null}, "structure": {"cell": {"a": 5.642, "b": 6.022, "c": 6.286, "alpha": 108.86, "beta": 104.1, "gamma": 92.04}, "sites": [["Ba", "1a", 0, 0, 0], ["Au", "1e", 0.5, 0.5, 0], ["S", "2i", 0.1504, 0.561, 0.1517], ["S", "2i", 0.2813, 0.1584, 0.6624], ["S", "2i", 0.4134, 0.8661, 0.7003]], "relaxed_in": "r²SCAN+rVV10", "starting_structure": "a calculated one from the Alexandria database"}, "ground_state": {"method": "r²SCAN+rVV10", "program": "dft", "energy_above_hull_meV_per_atom": 97, "magnetic_order": "antiferromagnetic"}, "notes_on_the_results": {"notes": ["Electrons: 0.53 mₑ at 17° from [1−1−1], 2.81 at 15° from [101] and 5.31 at 19° from the normal to the ac plane, with a harmonic mean of 1.23. Within the layers the mass runs from 0.61 mₑ at 13° from a to 5.07 at 15° from b, with a harmonic mean of 1.09. Their density-of-states mass, with all bands and valleys, is 3.02 mₑ. At the edge's own wavevector, the next band of its spin lies 0.58 eV higher. Among the states within 0.1 eV of the edge, that vertical distance falls to about 0.21 eV.", "Holes: 0.43 mₑ at 5° from [1−1−1], 1.30 at 16° from [110] and 2.10 at 17° from [1−11], with a harmonic mean of 0.85. Within the layers the mass runs from 0.62 mₑ at 21° from a to 1.37 at 21° from [110], with a harmonic mean of 0.85. Their density-of-states mass, with all bands and valleys, is 0.94 mₑ. At the edge's own wavevector, the next band of its spin lies 0.90 eV lower. Among the states within 0.1 eV of the edge, that vertical distance falls to about 0.67 eV.", "The magnetic cell is twice as large as the crystal's primitive cell. That folds the bands, so the next band can be the same one, brought from another wavevector.", "With a gap under 0.1 eV the masses are unsure, since a slight error in the levels could close it, or change a light mass greatly.", "The remaining notes are on the crystal's structure and ground state.", "Only some starts reach its moments, and DFT often gives such a metal moments that the real one lacks, so this one's may not be real.", "In r²SCAN+rVV10, a gap as narrow as this crystal's is often half the real one, or less."]}, "run_times": {"this_property": ["r²SCAN+rVV10 single point with band energies, 6 runs (16 atoms, 240 k-points, spin-polarised): from 31 s (bands at 1 k-point) to 99 s (bands at 320 k-points) on 16 vCPUs (AMD EPYC), summing to 6.3 min.", "BoltzTraP2, band interpolation and Boltzmann transport (16 atoms, 6 bands, 590 irreducible k-points): 7 s on 4 vCPUs (AMD EPYC).", "Together these used 1.7 vCPU-hours."]}}